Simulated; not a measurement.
{"formula": "KUGeO5", "space_group": "C2/c", "property": "electric field gradients and quadrupole couplings", "method": {"name": "r²SCAN+U (U = 1 eV on uranium)", "program": "dft", "known_error": "In our tests on 74 crystals, none a known magnet or with a U, 83 quadrupole couplings lay typically 10% from the measured ones, but small ones can be far off, and in four salts with nearly degenerate d orbitals Fe's Mössbauer splittings were mostly 1.6 to 3 times too large."}, "notes": ["The gradients are for atoms at rest. Vzz is the tensor's principal value of largest size. A coupling is the size of eQVzz/h, for the isotope's tabulated quadrupole moment Q (Stone, IAEA, INDC(NDS)-0833, 2021). A site's number counts its element's sites in the structure's order.", "Spin–orbit coupling is left out, which can move the gradients at and beside U. In our tests it moved some heavy elements' by next to nothing, and Bi's in Bi₂Se₃ by over half.", "The gradients are those of the magnetic state, whose order, uneven filling of the orbitals or slight distortion can give a site a gradient or an asymmetry that the structure's symmetry forbids. Where it makes a site's atoms differ, the largest is given. An NQR line leaves out the hyperfine field of that order, which would split it.", "The remaining notes are on the crystal's structure and ground state.", "The ground state's moments on uranium are the spins alone, without the orbital moments that spin–orbit coupling brings. The real moments on uranium, and their order, may be quite different, or they may vanish.", "In our tests on UO₂, CeO₂ and CeF₃, the gap in r²SCAN+U was about 1 to 3 eV too narrow (against the measured gaps in Chen and Kaltsoyannis, J. Phys. Chem. C 126, 11426, 2022; Lukens et al., Chemical Science, 2023; and Itoh et al., Journal of Luminescence, 2009).", "With spin–orbit coupling a gap in r²SCAN+U is usually too narrow, so it needn't be nearer the real one than the gap without.", "r²SCAN+U can choose the wrong magnetic order, or give one to a crystal that really has none."], "caution": "The crystal's structure or ground state is in some doubt; see the notes after the results.", "structure": {"cell": {"a": 7.327, "b": 9.648, "c": 7.947, "beta": 114.98}, "sites": [["K", "4e", 0, 0.3342, 0.25], ["U", "4a", 0, 0, 0], ["Ge", "4e", 0, 0.6861, 0.25], ["O", "4e", 0, 0.0663, 0.25], ["O", "8f", 0.089, 0.2079, 0.6196], ["O", "8f", 0.1913, 0.4249, 0.898]], "relaxed_in": "r²SCAN+U (U = 1 eV on uranium)", "starting_structure": "a calculated one from the Alexandria database"}, "values": {"sites": {"K": {"Vzz_1e21_V_per_m2": 2.99, "asymmetry": 0.73, "Vzz_axis": "at 90° to its shortest bond (to O)", "isotope": "39K", "quadrupole_coupling_size_MHz": 4.35, "highest_NQR_line_MHz": 2.36}, "U": {"Vzz_1e21_V_per_m2": null}, "Ge": {"Vzz_1e21_V_per_m2": -1.54, "asymmetry": 0.42, "isotope": "73Ge", "quadrupole_coupling_size_MHz": 7.31, "highest_NQR_line_MHz": 1.2}, "O1": {"Vzz_1e21_V_per_m2": 2.25, "asymmetry": 0.15, "isotope": "17O", "quadrupole_coupling_size_MHz": 1.39, "highest_NQR_line_MHz": 0.416}, "O2": {"Vzz_1e21_V_per_m2": 8.93, "asymmetry": 0.1, "isotope": "17O", "quadrupole_coupling_size_MHz": 5.53, "highest_NQR_line_MHz": 1.65}, "O3": {"Vzz_1e21_V_per_m2": 9.07, "asymmetry": 0.06, "isotope": "17O", "quadrupole_coupling_size_MHz": 5.62, "highest_NQR_line_MHz": 1.68}}}, "ground_state": {"method": "r²SCAN+U", "program": "dft", "energy_above_hull_meV_per_atom": 5, "magnetic_order": "antiferromagnetic"}, "notes_on_the_results": {"notes": ["In 10²¹ V/m², Vzz comes out as +35.9 (asymmetry 0.28) at U. That isn't given as a value, since the f shell may be partly filled, and this calculation can't be relied on for which of its orbitals are filled.", "The remaining notes are on the crystal's structure and ground state.", "The electrons with a U may settle in several states, and this is the lowest that a search found in this cell."]}, "run_times": {"this_property": ["r²SCAN+U single point with electric field gradients (16 atoms, 180 k-points, spin-polarised): 51 s on 16 vCPUs (AMD EPYC)."]}}